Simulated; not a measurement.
{"formula": "RbKTeO3", "space_group": "P-3", "property": "electric field gradients and quadrupole couplings", "method": {"name": "r²SCAN", "program": "dft", "known_error": "In our tests on 74 crystals, 83 quadrupole couplings of various elements lay typically 10% from the measured ones, and within 25% four times in five, though small ones can be far off."}, "notes": ["The gradients are for atoms at rest. Vzz is the tensor's principal value of largest size. A coupling is the size of eQVzz/h, for the isotope's tabulated quadrupole moment Q (Stone, IAEA, INDC(NDS)-0833, 2021). A site's number counts its element's sites in the structure's order.", "Spin–orbit coupling is left out, which can move the gradients at and beside Te. In our tests it moved some heavy elements' by next to nothing, and Bi's in Bi₂Se₃ by over half.", "The remaining notes are on the crystal's structure and ground state.", "The gap in r²SCAN is typically 20 to 30% too narrow, by our tests."], "values": {"sites": {"Rb": {"Vzz_1e21_V_per_m2": 0.99, "asymmetry": 0.0, "isotope": "87Rb", "quadrupole_coupling_size_MHz": 3.18, "highest_NQR_line_MHz": 1.59}, "K1": {"Vzz_1e21_V_per_m2": -1.43, "asymmetry": 0.0, "Vzz_axis": "along c", "isotope": "39K", "quadrupole_coupling_size_MHz": 2.08, "highest_NQR_line_MHz": 1.04}, "K2": {"Vzz_1e21_V_per_m2": -2.07, "asymmetry": 0.0, "Vzz_axis": "along c", "isotope": "39K", "quadrupole_coupling_size_MHz": 3.02, "highest_NQR_line_MHz": 1.51}, "Te": {"Vzz_1e21_V_per_m2": -38.7, "asymmetry": 0.0}, "O": {"Vzz_1e21_V_per_m2": 10.4, "asymmetry": 0.1, "isotope": "17O", "quadrupole_coupling_size_MHz": 6.44, "highest_NQR_line_MHz": 1.93}}}, "structure": {"cell": {"a": 6.367, "c": 7.277}, "sites": [["Rb", "2d", "1/3", "2/3", 0.1302], ["K", "1a", 0, 0, 0], ["K", "1b", 0, 0, 0.5], ["Te", "2d", "1/3", "2/3", 0.6469], ["O", "6g", 0.1355, 0.3723, 0.7634]], "relaxed_in": "r²SCAN", "starting_structure": "a calculated one, made by putting other elements into a structure from the Materials Project or the Crystallography Open Database and relaxing it with the learned potential PET-OMat"}, "ground_state": {"method": "r²SCAN", "program": "dft", "energy_above_hull_meV_per_atom": 0, "magnetic_order": "none"}, "run_times": {"this_property": ["r²SCAN single point with electric field gradients (12 atoms, 144 k-points): 14 s on 4 vCPUs (Intel Xeon)."]}}